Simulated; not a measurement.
{"formula": "GeSe2", "space_group": "I-42d", "property": "a dopant's or impurity's charge states, levels and formation energy", "of": {"defect": "K on Ge's site"}, "series": ["Guests on Ge's site in GeSe2 (I-42d)", "K on Ge's site in different crystals"], "results": {"r²SCAN+rVV10": {"method": {"name": "r²SCAN+rVV10 supercell at one k-point, searched from several starting structures in PBEsol, corrected for its size, and set against HSE06's band edges", "program": "VASP 6.6.1 for the supercells and the alignment of the band edges, and our DFT code for the host's permittivities, gap in HSE06 and competing phases, with our own scripts for the search, the relaxations and the size correction", "known_error": "As it's run here, against 16 measured levels of s and p elements on a site (12 in Si or Ge), this method was 0.09 eV off on average, or 7% of the gap (34% at worst), where guessing mid-gap is 31% off. That passed our mark. It gave no value for 2 more. The tests of the method as it's run here weren't blind: the calculation, and our rules for which values count, were refined after results on those cases had been seen, though nothing was fitted to them. Formation energies were checked only for 8 interstitial 3d metals in Si, and were 0.43 eV (16%) from measured ones on average, and mostly too low.", "formation_energies": "They are VASP's, and aren't shifted to our DFT code's, since no repeat in that code gave one. Only one of the host's elements is set by our DFT code's formation energy of the host. VASP's PAW files here are lighter, and on 247 binary compounds such files' formation energies differed from our DFT code's by 2% on average, but by up to 0.6 eV an ion in oxides."}, "values": {"stable_charges": null, "transition_levels": null, "formation_energy_with_fermi_level_at_valence_band_top_eV": null, "formation_energy_with_fermi_level_in_mid_gap_eV": null}}, "HSE06": {"method": {"name": "HSE06 supercell at one k-point, with the atoms relaxed from where r²SCAN+rVV10 left them after a search in PBEsol, and corrected for its size", "program": "Our DFT code, after the semilocal runs in VASP 6.6.1, with our own scripts for the search, the relaxations and the size correction", "known_error": "As it's run here, against 18 measured levels of s and p elements on a site (13 in Si or Ge), this method was 0.08 eV off on average, or 9% of the gap (36% at worst), and mostly too high, where guessing mid-gap is 32% off. That passed our mark. The tests of the method as it's run here weren't blind: the calculation, and our rules for which values count, were refined after results on those cases had been seen, though nothing was fitted to them."}, "values": {"stable_charges": null, "transition_levels": null}}, "DD-RSH-CAM": {"method": {"name": "DD-RSH-CAM supercell at one k-point, with the atoms relaxed from where r²SCAN+rVV10 left them after a search in PBEsol, and corrected for its size", "program": "Our DFT code, after the semilocal runs in VASP 6.6.1, with our own scripts for the search, the relaxations and the size correction", "known_error": "As it's run here, against 16 measured levels of s and p elements on a site (13 in Si or Ge), this method was 0.10 eV off on average, or 10% of the gap (42% at worst), and mostly too high, where guessing mid-gap is 31% off. That passed our mark. It gave no value for 2 more. The tests of the method as it's run here weren't blind: the calculation, and our rules for which values count, were refined after results on those cases had been seen, though nothing was fitted to them."}, "values": {"stable_charges": null, "transition_levels": null}}}, "explaining_quantities": {"about": "These are for the first supercell, and the charges that came out stable, except those whose energy is only an estimate. Each functional relaxes from the last one's structure, and stops once it's predicted to gain under 8 meV more (16 in r²SCAN, after its first step), so distances may be a few hundredths of an Å off its own minimum, or still the last one's. One k-point can split bonds that should be equal, by as much as 6% for a soft centre in a narrow gap, and so a splitting of that size doesn't show a real distortion. A guest's move off its site may be false too. Orbitals are Kohn–Sham ones at the supercell's one k-point, which misses the band edges, and count from that functional's own valence-band top with no correction for the cell's charge, so they aren't transition levels. The nearest atoms needn't all be bonded.", "host_band_edges_on_r²SCAN+rVV10's_structure_with_the_mean_potentials_aligned": {"r²SCAN+rVV10": {"valence_band_top_eV": 0.0, "conduction_band_bottom_eV": 1.8}, "HSE06": {"valence_band_top_eV": -0.28, "conduction_band_bottom_eV": 2.09}}, "r²SCAN+rVV10": {"moments_and_shares": "within VASP's atomic spheres", "nearest_atoms_of_the_replaced_atom_Å": {"Se": [2.37, 2.37, 2.37, 2.37]}, "by_charge": {"+3": {"is_settled": false, "nearest_atoms_Å": {"Se": [3.12, 3.16, 3.18, 3.28, 3.31, 3.49, 3.78, 3.83]}, "guest_off_its_site_Å": 2.25, "largest_move_of_a_host_atom_Å": 1.75, "the_cell's_moment_μB": 0, "highest_filled_orbital": {"eV": -0.01, "percent_on_the_guest": 0}, "lowest_empty_orbital": {"eV": 1.44, "percent_on_the_guest": 0}}, "+2": {"is_settled": false, "nearest_atoms_Å": {"Se": [3.09, 3.15, 3.18, 3.31, 3.32, 3.58, 3.63, 3.77]}, "guest_off_its_site_Å": 2.28, "largest_move_of_a_host_atom_Å": 1.78, "the_cell's_moment_μB": 1, "moment_on_the_guest_μB": 0.0, "highest_filled_orbital": {"eV": 0.05, "percent_on_the_guest": 0}, "lowest_empty_orbital": {"eV": 0.93, "percent_on_the_guest": 0}}, "+1": {"is_settled": false, "nearest_atoms_Å": {"Se": [3.06, 3.11, 3.13, 3.18, 3.22, 3.55], "Ge": [3.71]}, "guest_off_its_site_Å": 2.57, "largest_move_of_a_host_atom_Å": 1.9, "the_cell's_moment_μB": 0, "highest_filled_orbital": {"eV": 0.18, "percent_on_the_guest": 0}, "lowest_empty_orbital": {"eV": 1.16, "percent_on_the_guest": 2}}, "0": {"is_settled": false, "nearest_atoms_Å": {"Se": [2.93, 3.02, 3.05, 3.2, 3.21, 3.64]}, "guest_off_its_site_Å": 2.77, "largest_move_of_a_host_atom_Å": 1.82, "the_cell's_moment_μB": 1, "moment_on_the_guest_μB": 0.02, "highest_filled_orbital": {"eV": 0.18, "percent_on_the_guest": 1}, "lowest_empty_orbital": {"eV": 0.85, "percent_on_the_guest": 4}}, "-1": {"is_settled": false, "nearest_atoms_Å": {"Se": [2.89, 2.99, 3.0, 3.18, 3.26]}, "guest_off_its_site_Å": 2.91, "largest_move_of_a_host_atom_Å": 1.82, "the_cell's_moment_μB": 0, "highest_filled_orbital": {"percent_on_the_guest": 2}, "lowest_empty_orbital": {"eV": 2.06, "percent_on_the_guest": 0}}, "-3": {"is_settled": false, "nearest_atoms_Å": {"Se": [2.97, 2.97, 2.99, 3.0]}, "guest_off_its_site_Å": 0.12, "largest_move_of_a_host_atom_Å": 0.74, "the_cell's_moment_μB": 0, "highest_filled_orbital": {"eV": 0.42, "percent_on_the_guest": 2}, "lowest_empty_orbital": {"eV": 2.1, "percent_on_the_guest": 0}}}}, "HSE06": {"moments_and_shares": "Hirshfeld's and Voronoi's, in our DFT code", "nearest_atoms_of_the_replaced_atom_Å": {"Se": [2.36, 2.36, 2.36, 2.36]}, "by_charge": {"+3": {"is_settled": false, "nearest_atoms_Å": {"Se": [3.14, 3.19, 3.22, 3.27, 3.29, 3.54, 3.73, 3.86]}, "guest_off_its_site_Å": 2.29, "largest_move_of_a_host_atom_Å": 1.79, "the_cell's_moment_μB": 0, "highest_filled_orbital": {"eV": -0.04, "percent_on_the_guest": 0}, "lowest_empty_orbital": {"eV": 2.07, "percent_on_the_guest": 1}}, "+2": {"is_settled": false, "nearest_atoms_Å": {"Se": [3.09, 3.18, 3.18, 3.31, 3.31, 3.59, 3.63, 3.8]}, "guest_off_its_site_Å": 2.29, "largest_move_of_a_host_atom_Å": 1.81, "the_cell's_moment_μB": 1, "moment_on_the_guest_μB": 0.01, "highest_filled_orbital": {"eV": 0.04, "percent_on_the_guest": 0}, "lowest_empty_orbital": {"eV": 1.53, "percent_on_the_guest": 1}}, "+1": {"is_settled": false, "nearest_atoms_Å": {"Se": [3.09, 3.11, 3.15, 3.2, 3.24, 3.53], "Ge": [3.68]}, "guest_off_its_site_Å": 2.57, "largest_move_of_a_host_atom_Å": 1.94, "the_cell's_moment_μB": 0, "highest_filled_orbital": {"eV": 0.25, "percent_on_the_guest": 0}, "lowest_empty_orbital": {"eV": 1.73, "percent_on_the_guest": 2}}, "0": {"is_settled": false, "nearest_atoms_Å": {"Se": [2.96, 3.03, 3.08, 3.22, 3.23, 3.61]}, "guest_off_its_site_Å": 2.76, "largest_move_of_a_host_atom_Å": 1.86, "the_cell's_moment_μB": 1, "moment_on_the_guest_μB": 0.04, "highest_filled_orbital": {"eV": 0.25, "percent_on_the_guest": 1}, "lowest_empty_orbital": {"eV": 1.42, "percent_on_the_guest": 4}}, "-1": {"is_settled": false, "nearest_atoms_Å": {"Se": [2.89, 3.0, 3.01, 3.2, 3.28]}, "guest_off_its_site_Å": 2.91, "largest_move_of_a_host_atom_Å": 1.83, "the_cell's_moment_μB": 0, "highest_filled_orbital": {"eV": 0.36, "percent_on_the_guest": 2}, "lowest_empty_orbital": {"eV": 2.72, "percent_on_the_guest": 0}}, "-3": {"is_settled": false, "nearest_atoms_Å": {"Se": [2.98, 2.99, 2.99, 3.0]}, "guest_off_its_site_Å": 0.1, "largest_move_of_a_host_atom_Å": 0.75, "the_cell's_moment_μB": 0, "highest_filled_orbital": {"percent_on_the_guest": 3}, "lowest_empty_orbital": {"eV": 2.75, "percent_on_the_guest": 0}}}}, "DD-RSH-CAM": {"moments_and_shares": "Hirshfeld's and Voronoi's, in our DFT code", "nearest_atoms_of_the_replaced_atom_Å": {"Se": [2.36, 2.36, 2.36, 2.36]}, "by_charge": {"+3": {"is_settled": false, "nearest_atoms_Å": {"Se": [3.13, 3.18, 3.2, 3.26, 3.29, 3.56, 3.7, 3.88]}, "guest_off_its_site_Å": 2.29, "largest_move_of_a_host_atom_Å": 1.78, "the_cell's_moment_μB": 0, "highest_filled_orbital": {"eV": -0.03, "percent_on_the_guest": 0}, "lowest_empty_orbital": {"eV": 2.46, "percent_on_the_guest": 1}}, "+2": {"is_settled": false, "nearest_atoms_Å": {"Se": [3.09, 3.18, 3.18, 3.3, 3.31, 3.6, 3.63, 3.82, 3.86]}, "guest_off_its_site_Å": 2.29, "largest_move_of_a_host_atom_Å": 1.81, "the_cell's_moment_μB": 1, "moment_on_the_guest_μB": 0.01, "highest_filled_orbital": {"eV": 0.02, "percent_on_the_guest": 0}, "lowest_empty_orbital": {"eV": 1.9, "percent_on_the_guest": 1}}, "+1": {"is_settled": false, "nearest_atoms_Å": {"Se": [3.09, 3.1, 3.15, 3.2, 3.24, 3.52], "Ge": [3.67]}, "guest_off_its_site_Å": 2.57, "largest_move_of_a_host_atom_Å": 1.94, "the_cell's_moment_μB": 0, "highest_filled_orbital": {"eV": 0.31, "percent_on_the_guest": 0}, "lowest_empty_orbital": {"eV": 2.1, "percent_on_the_guest": 2}}, "0": {"is_settled": false, "nearest_atoms_Å": {"Se": [2.95, 3.03, 3.08, 3.21, 3.23, 3.61]}, "guest_off_its_site_Å": 2.76, "largest_move_of_a_host_atom_Å": 1.86, "the_cell's_moment_μB": 1, "moment_on_the_guest_μB": 0.04, "highest_filled_orbital": {"eV": 0.3, "percent_on_the_guest": 0}, "lowest_empty_orbital": {"eV": 1.77, "percent_on_the_guest": 4}}, "-1": {"is_settled": false, "nearest_atoms_Å": {"Se": [2.89, 3.0, 3.02, 3.19, 3.27]}, "guest_off_its_site_Å": 2.9, "largest_move_of_a_host_atom_Å": 1.85, "the_cell's_moment_μB": 0, "highest_filled_orbital": {"eV": 0.4, "percent_on_the_guest": 2}, "lowest_empty_orbital": {"eV": 3.14, "percent_on_the_guest": 0}}, "-3": {"is_settled": false, "nearest_atoms_Å": {"Se": [2.97, 2.98, 2.99, 2.99]}, "guest_off_its_site_Å": 0.1, "largest_move_of_a_host_atom_Å": 0.74, "the_cell's_moment_μB": 0, "highest_filled_orbital": {"eV": 0.47, "percent_on_the_guest": 3}, "lowest_empty_orbital": {"eV": 3.2, "percent_on_the_guest": 0}}}}}, "structure": {"host": {"relaxed_in": "r²SCAN+rVV10", "relaxed_by": "our DFT code", "cell": {"a": 5.793, "c": 9.642}, "sites": [["Ge", "4a", 0, 0, 0], ["Se", "8d", 0.2477, 0.25, 0.125]], "starting_structure": "a calculated one from the Materials Project"}, "defect_in_r²SCAN+rVV10": {"supercell_vectors_Å": [[-11.586, 0.0, 0.0], [0.0, -11.586, 0.0], [-5.793, -5.793, 9.642]], "the_16_nearest_atoms_from_the_guest_by_charge_Å": {"+3, not settled": [["Se", 1.76, -0.46, -2.54], ["Se", -3.02, -0.15, 0.89], ["Se", 1.34, -0.87, 2.75], ["Se", 1.55, 2.87, 0.31], ["Se", -1.52, 2.37, -1.74], ["Se", -0.4, -2.47, 2.43], ["Se", -1.19, 2.45, 2.62], ["Se", -1.64, -2.97, -1.78], ["Ge", 0.16, 0.91, 3.86], ["Ge", 3.23, -1.93, -1.36], ["Se", 1.81, -3.59, -0.27], ["Ge", -3.52, -1.81, -0.84], ["Se", 4.18, -0.51, 0.27], ["Ge", -2.99, 1.06, -3.11], ["Se", -1.43, -0.31, -4.27], ["Ge", 0.11, 4.2, 1.65]], "+2, not settled": [["Se", 1.87, -0.36, -2.43], ["Se", -3.02, -0.05, 0.9], ["Se", 1.26, -0.83, 2.8], ["Se", -1.5, 2.41, -1.71], ["Se", 1.65, 2.85, 0.44], ["Se", -0.52, -2.42, 2.6], ["Se", 1.72, -3.19, -0.02], ["Se", -1.57, -2.95, -1.75], ["Ge", 3.24, -1.8, -1.09], ["Se", -1.21, 2.54, 2.73], ["Ge", -3.45, -1.78, -0.8], ["Ge", 0.13, 0.97, 3.95], ["Ge", -2.95, 1.08, -3.09], ["Se", 4.41, -0.33, 0.38], ["Se", -1.35, -0.26, -4.23], ["Ge", 0.15, 4.21, 1.7]], "+1, not settled": [["Se", 2.8, 0.56, 1.1], ["Se", -1.85, -2.48, 0.32], ["Se", -1.92, 0.8, -2.34], ["Se", -1.38, 2.23, 1.79], ["Se", 1.36, -2.18, -1.94], ["Se", 0.9, -2.14, 2.69], ["Ge", -0.77, -0.46, 3.6], ["Se", 1.45, 3.28, -1.65], ["Ge", 3.33, 2.11, -0.74], ["Se", 0.66, 3.26, 2.41], ["Ge", -0.32, -3.79, 1.58], ["Ge", -3.29, 2.35, -1.15], ["Se", -1.86, 3.82, -0.01], ["Ge", 2.84, -0.75, -3.17], ["Se", -4.37, 0.88, 0.42], ["Se", 1.3, 0.7, -4.25]], "0, not settled": [["Se", 2.59, 0.79, 1.11], ["Se", -1.74, -2.42, 0.51], ["Se", -1.83, 0.91, -2.26], ["Se", 1.51, -2.19, -1.78], ["Se", -1.19, 2.21, 2.0], ["Se", 1.06, -2.03, 2.83], ["Ge", -0.54, -0.31, 3.78], ["Ge", 3.35, 2.16, -0.6], ["Ge", -3.16, 2.41, -0.94], ["Ge", -0.18, -3.7, 1.77], ["Se", 1.61, 3.45, -1.59], ["Se", -1.68, 3.83, 0.19], ["Ge", 2.98, -0.72, -2.98], ["Se", -4.16, 0.86, 0.59], ["Se", 0.81, 3.32, 2.6], ["Se", 1.41, 0.7, -4.06]], "-1, not settled": [["Se", 2.43, 1.0, 1.2], ["Se", -1.61, -2.41, 0.74], ["Se", -1.75, 0.98, -2.23], ["Se", 1.66, -2.23, -1.54], ["Se", -1.1, 2.2, 2.14], ["Se", 1.22, -2.0, 3.01], ["Ge", -0.34, -0.24, 3.92], ["Ge", -3.03, 2.45, -0.81], ["Ge", 3.39, 2.2, -0.42], ["Se", -3.98, 0.88, 0.71], ["Se", 1.49, 0.63, -3.83], ["Se", -1.55, 3.85, 0.34], ["Ge", -0.04, -3.68, 2.0], ["Ge", 3.1, -0.76, -2.76], ["Se", 1.77, 3.58, -1.48], ["Ge", -3.02, -0.85, -3.05]], "-3, not settled": [["Se", -1.9, 1.95, -1.19], ["Se", 1.91, -2.0, -1.09], ["Se", 1.94, 1.82, 1.36], ["Se", -1.94, -1.87, 1.31], ["Ge", 2.98, -0.42, -2.26], ["Ge", -2.98, 0.35, -2.31], ["Se", 1.48, 1.18, -3.29], ["Se", -1.49, -1.3, -3.3], ["Ge", 0.35, 2.9, 2.51], ["Ge", -0.39, -3.01, 2.45], ["Se", 1.25, -1.54, 3.46], ["Se", -1.27, 1.42, 3.54], ["Se", 4.34, 1.25, -1.16], ["Se", -1.31, 4.26, 1.39], ["Se", -4.33, -1.32, -1.18], ["Se", 1.45, 4.31, -1.2]]}}}, "notes": {"on all the methods": ["Charges from +3 to −3 were calculated, in a supercell of 48 atoms whose images lie 11.6 Å apart. There, at one mean-value k-point, away from Γ, VASP relaxed 33 defect structures with PBEsol, and then, with r²SCAN+rVV10, the best at each charge that the defect held. A relaxation stops, often at its first step in the second functional, once it is predicted to gain under 4 meV more in the first or 8 meV in the second (16 after its first step), and that gain is counted. One that runs out of steps may have up to 50 meV left. The size correction (after Kumagai and Oba) uses a static permittivity of 9.4 to 10.5 by axis.", "At a charge of −1, 0, +1 and +2 it has moved so far that it is really an interstitial beside a vacancy.", "This K has no valence electron left to give once the defect's charge is −3, so at −1 and +1 the further holes are on the host's atoms.", "Only the nearest neighbours are listed, so longer bonds may be left out.", "Every value leaves out spin–orbit coupling, which in r²SCAN+rVV10 narrows the host's gap by 0.06 eV (4%).", "The host was relaxed with its symmetry kept. On a coarser k-mesh that both codes took, VASP's gap with the supercell's PAW files differs from our DFT code's in HSE06 by +0.000 eV (+0.0%), and in DD-RSH-CAM by −0.019 eV (−0.7%).", "DD-RSH-CAM's share of exact exchange comes from the electronic permittivity in r²SCAN, and wasn't made self-consistent.", "The search can miss a lower structure. In the quickest 59 settled defects of a random sample, twelve further random starting structures at each charge that they held lowered the least energy at some Fermi level by over 0.1 eV in 8, in r²SCAN's first supercell, and by up to 1.3 eV (26% of that gap). This record's search had no such random structures.", "To scale any error here, 0.1 eV is 4.2% of this crystal's gap in HSE06. The tests and other runs of ours that the methods' notes cite mostly used earlier builds of the programs."], "on r²SCAN+rVV10": ["The band edges are HSE06's, by our DFT code, 2.4 eV apart, with the top placed by VASP. Aligned by the mean electrostatic potential, HSE06's valence-band top lies 0.28 eV below r²SCAN+rVV10's, and its conduction-band bottom 0.29 eV above r²SCAN+rVV10's, whose gap is 1.80 eV with the supercell's settings. Unless it is said below, a deep level stays put while those edges move, so its depth changes by that edge's shift.", "The defect's levels aren't settled, since at a charge of −2 and −3 a rearrangement reached the far half of the cell. Started from the same rearrangement, the perfect supercell gains nothing that matters in PBEsol, so the rearrangement is the defect's own, and reaches too far for this cell.", "The study goes on without counting those runs of the defect, so none of the numbers below is settled. As the Fermi level rises through the gap, the defect's charge goes from +3 to +2, then +1, then 0, then −1, then −3. (+3/+2) lies 0.33 eV above the valence-band top and 2.05 eV below the conduction-band bottom. (+2/+1) lies 0.53 eV above the valence-band top and 1.85 eV below the conduction-band bottom. (+1/0) lies 0.74 eV above the valence-band top and 1.64 eV below the conduction-band bottom. (0/−1) lies 0.95 eV above the valence-band top and 1.43 eV below the conduction-band bottom. (−1/−3) lies 1.90 eV above the valence-band top and 0.48 eV below the conduction-band bottom. It takes more than one electron at once (negative U), and there the charge −2 lies 0.28 eV higher with its hole self-trapped (and its self-interaction taken out).", "At a charge of −3, it has 4 Se at 2.98 Å, where Ge had 4 Se at 2.37 Å, and 4 Se atoms have moved 0.6 to 0.7 Å away from the defect's site. At a charge of −1, it has 5 Se at 2.89 to 3.26 Å, where Ge had 4 Se at 2.37 Å (of which 2 Se are now 4.16 to 4.38 Å away), and lies 2.9 Å off the site, and one Se atom has moved 1.8 Å towards the defect's site, and two Se have formed a bond of 2.37 Å. At a charge of 0, with one unpaired electron and 72% of the atoms' spin on two Se, it has 5 Se at 2.93 to 3.21 Å, where Ge had 4 Se at 2.37 Å (of which 2 Se are now 4.19 to 4.29 Å away), and lies 2.8 Å off the site, and one Se atom has moved 1.8 Å towards the defect's site, and two Se have formed a bond of 2.36 Å. At a charge of +1, it has 6 Se at 3.06 to 3.55 Å and 1 Ge at 3.71 Å, where Ge had 4 Se at 2.37 Å and 1 Ge at 3.77 Å (of which 2 Se are now 4.10 to 4.25 Å away), and lies 2.6 Å off the site, and 2 Se atoms have moved 1.8 to 1.9 Å off their sites, and two Se have formed a bond of 2.36 Å. At a charge of +2, with one unpaired electron and 81% of the atoms' spin on two Se, it has 7 Se at 3.09 to 3.63 Å, where Ge had 4 Se at 2.37 Å, and lies 2.3 Å off the site, and one Se atom has moved 1.8 Å away from the defect's site, and two Se have formed a bond of 2.37 Å.", "At a charge of 0 the defect can capture an electron from the conduction-band bottom, which frees 1.43 eV. Its luminescence isn't settled, since its levels aren't, so these numbers are only for information. The atoms then move, by 7.8 amu^½ Å in mass-weighted distance, and give 0.46 eV to phonons, so the emission peaks at 0.97 eV. Of that relaxation, 0.04 eV is the correction for the cell's size, mostly for the ions' polarisation beyond it. The motion and its forces are only those within the cell. By the forces that set off that motion, the phonons' mean energy is 22 meV, and so the Huang–Rhys factor is 21. That makes the band 0.24 eV wide at half its height in the cold, and 0.37 eV at 300 K. The two states' parabolas cross 0.51 eV up, which is the classical barrier to capture without light. Any error in HSE06's gap passes into these energies.", "At a charge of +3, +1, −1, −2 and −3 at least one starting structure didn't settle, or moved atoms too far out for this cell, and is left out. At a charge of +3, +2 and −1 even the tetrahedra far from the defect turn, though they keep their bonds, so the energy there depends more than usual on the cell's size.", "These further numbers aren't settled. States at a charge of −2 and −3 aren't counted, since a rearrangement reached the far half of the cell. If they are counted, then by r²SCAN+rVV10's own states, at +3, +2, +1, 0, −1, −2 and −3, without the trapped one, (−1/−3) lies 0.54 eV below the conduction-band bottom, and the uncounted state at a charge of −2 misses being stable by 0.14 eV.", "The chemical potentials rest on energies at 0 K in r²SCAN+rVV10, by our DFT code, of the elements, the host and any competing phases, each relaxed within its symmetry and searched for lower magnetic states in small cells. Those phases were picked from lists of known and predicted crystals by earlier calculations and learned potentials' estimates, so one may have been missed. Unmeasured cells that seem to be only the host with a little of the guest weren't counted."], "on HSE06": ["The defect's levels aren't settled, since at a charge of −2 and −3 a rearrangement reached the far half of the cell. Started from the same rearrangement, the perfect supercell gains nothing that matters in PBEsol, so the rearrangement is the defect's own, and reaches too far for this cell. The study goes on without counting those runs of the defect, so none of the numbers below is settled.", "Our DFT code then relaxed the perfect cell and ten of the defect's structures in HSE06, on the same lattice but without dispersion forces. The perfect cell's atoms moved by up to 0.02 Å, which gained 0.05 eV, and the defect's structures were given the same moves beforehand. The valence-band top and the gap of 2.44 eV are HSE06's by our DFT code for the crystal's own cell, whose atoms were relaxed likewise, but on a k-mesh and with its symmetry kept. That widened the gap by 0.07 eV.", "At each structure's end our DFT code searched for a lower electronic state, with the net spin free. The atoms were held in that search, so it can miss a state that is lower only once they have moved. For the states that count it found none more than 0.03 eV lower.", "As the Fermi level rises through the gap, the defect's charge goes from +3 to +2, then +1, then 0, then −1, then −3. (+3/+2) lies 0.51 eV above the valence-band top and 1.93 eV below the conduction-band bottom. (+2/+1) lies 0.56 eV above the valence-band top and 1.89 eV below the conduction-band bottom. (+1/0) lies 0.83 eV above the valence-band top and 1.61 eV below the conduction-band bottom. (0/−1) lies 0.96 eV above the valence-band top and 1.48 eV below the conduction-band bottom. (−1/−3) lies 2.07 eV above the valence-band top and 0.37 eV below the conduction-band bottom. It takes more than one electron at once (negative U), and there the charge −2 lies 0.44 eV higher.", "Counting from the valence-band top, the study from r²SCAN+rVV10's energies, in HSE06's gap of 2.38 eV on r²SCAN's structure, has (+3/+2) at 0.33 eV; (+2/+1) at 0.53 eV; (+1/0) at 0.74 eV; (0/−1) at 0.95 eV; (−1/−3) at 1.90 eV.", "At a charge of −3, it has 4 Se at 2.99 Å, where Ge had 4 Se at 2.36 Å, and 4 Se atoms have moved 0.6 to 0.8 Å away from the defect's site. At a charge of −1, it has 5 Se at 2.89 to 3.28 Å, where Ge had 4 Se at 2.36 Å (of which 2 Se are now 4.15 to 4.35 Å away), and lies 2.9 Å off the site, and one Se atom has moved 1.8 Å towards the defect's site, and two Se have formed a bond of 2.35 Å. At a charge of 0, with one unpaired electron and 69% of the atoms' spin on two Se, it has 5 Se at 2.96 to 3.23 Å, where Ge had 4 Se at 2.36 Å (of which 2 Se are now 4.22 to 4.28 Å away), and lies 2.8 Å off the site, and one Se atom has moved 1.9 Å towards the defect's site, and two Se have formed a bond of 2.34 Å. At a charge of +1, it has 6 Se at 3.09 to 3.53 Å and 1 Ge at 3.68 Å, where Ge had 4 Se at 2.36 Å and 1 Ge at 3.76 Å (of which 2 Se are now 4.10 to 4.26 Å away), and lies 2.6 Å off the site, and 2 Se atoms have moved 1.8 to 1.9 Å off their sites, and two Se have formed a bond of 2.33 Å. At a charge of +2, with one unpaired electron and 79% of the atoms' spin on two Se, it has 7 Se at 3.09 to 3.63 Å, where Ge had 4 Se at 2.36 Å, and lies 2.3 Å off the site, and one Se atom has moved 1.8 Å away from the defect's site, and two Se have formed a bond of 2.35 Å.", "The defect's own relaxation in HSE06 gained 0.05 eV at +3, 0.03 eV at +2, 0.04 eV at +1, 0.04 eV at 0, 0.04 eV at −1, 0.02 eV at −2 and 0.02 eV at −3.", "At a charge of 0 the defect can capture an electron from the conduction-band bottom, which frees 1.48 eV. Its luminescence isn't settled, since its levels aren't, so these numbers are only for information. The atoms then move, by 8.1 amu^½ Å in mass-weighted distance, and give 0.52 eV to phonons, so the emission peaks at 0.97 eV. Of that relaxation, 0.04 eV is the correction for the cell's size, mostly for the ions' polarisation beyond it. The motion and its forces are only those within the cell. By the forces that set off that motion, the phonons' mean energy is 23 meV, and so the Huang–Rhys factor is 23. That makes the band 0.26 eV wide at half its height in the cold, and 0.40 eV at 300 K. The two states' parabolas cross 0.45 eV up, which is the classical barrier to capture without light. Any error in HSE06's gap passes into these energies.", "At a charge of +3, +1, −1, −2 and −3 at least one starting structure didn't settle, or moved atoms too far out for this cell, and is left out. At a charge of +3 and +2 even the tetrahedra far from the defect turn, though they keep their bonds, so the energy there depends more than usual on the cell's size.", "These further numbers aren't settled. States at a charge of −2 and −3 aren't counted, since a rearrangement reached the far half of the cell before the hybrid's own relaxation. If they are counted, then by HSE06's own states, at +3, +2, +1, 0, −1, −2 and −3, (−1/−3) lies 0.46 eV below the conduction-band bottom, and the uncounted state at a charge of −2 misses being stable by 0.20 eV."], "on DD-RSH-CAM": ["The defect's levels aren't settled, since at a charge of −2 and −3 a rearrangement reached the far half of the cell. Started from the same rearrangement, the perfect supercell gains nothing that matters in PBEsol, so the rearrangement is the defect's own, and reaches too far for this cell. The study goes on without counting those runs of the defect, so none of the numbers below is settled.", "Our DFT code then relaxed the perfect cell and ten of the defect's structures in DD-RSH-CAM, on the same lattice but without dispersion forces. The perfect cell's atoms moved by up to 0.02 Å, which gained 0.07 eV, and the defect's structures were given the same moves beforehand. The valence-band top and the gap of 2.85 eV are DD-RSH-CAM's by our DFT code for the crystal's own cell, whose atoms were relaxed likewise, but on a k-mesh and with its symmetry kept. That widened the gap by 0.09 eV. DD-RSH-CAM's share of exact exchange falls from 100% at short range to 14% at long range, which is the inverse of the crystal's electronic permittivity, and is half way between at 0.4 Å.", "At each structure's end our DFT code searched for a lower electronic state, with the net spin free. The atoms were held in that search, so it can miss a state that is lower only once they have moved. For the states that count it found none more than 0.03 eV lower.", "As the Fermi level rises through the gap, the defect's charge goes from +3 to +2, then +1, then 0, then −1, then −3. (+3/+2) lies 0.70 eV above the valence-band top and 2.15 eV below the conduction-band bottom. (+2/+1) lies 0.81 eV above the valence-band top and 2.05 eV below the conduction-band bottom. (+1/0) lies 1.02 eV above the valence-band top and 1.83 eV below the conduction-band bottom. (0/−1) lies 1.16 eV above the valence-band top and 1.69 eV below the conduction-band bottom. (−1/−3) lies 2.26 eV above the valence-band top and 0.59 eV below the conduction-band bottom. It takes more than one electron at once (negative U), and there the charge −2 lies 0.42 eV higher.", "Counting from the valence-band top, the study from r²SCAN+rVV10's energies, in HSE06's gap of 2.4 eV, has (+3/+2) at 0.33 eV; (+2/+1) at 0.53 eV; (+1/0) at 0.74 eV; (0/−1) at 0.95 eV; (−1/−3) at 1.90 eV. That puts (+3/+2) 2.05 eV, (+2/+1) 1.85 eV, (+1/0) 1.64 eV, (0/−1) 1.43 eV and (−1/−3) 0.48 eV below HSE06's conduction-band bottom.", "At a charge of −3, it has 4 Se at 2.98 Å, where Ge had 4 Se at 2.36 Å, and 4 Se atoms have moved 0.6 to 0.7 Å away from the defect's site. At a charge of −1, it has 5 Se at 2.89 to 3.27 Å, where Ge had 4 Se at 2.36 Å (of which 2 Se are now 4.16 to 4.36 Å away), and lies 2.9 Å off the site, and one Se atom has moved 1.8 Å towards the defect's site, and two Se have formed a bond of 2.34 Å. At a charge of 0, with one unpaired electron and 71% of the atoms' spin on two Se, it has 5 Se at 2.95 to 3.23 Å, where Ge had 4 Se at 2.36 Å (of which 2 Se are now 4.22 to 4.28 Å away), and lies 2.8 Å off the site, and one Se atom has moved 1.9 Å towards the defect's site, and two Se have formed a bond of 2.33 Å. At a charge of +1, it has 6 Se at 3.09 to 3.52 Å and 1 Ge at 3.67 Å, where Ge had 4 Se at 2.36 Å and 1 Ge at 3.77 Å (of which 2 Se are now 4.10 to 4.26 Å away), and lies 2.6 Å off the site, and 2 Se atoms have moved 1.8 to 1.9 Å off their sites, and two Se have formed a bond of 2.33 Å. At a charge of +2, with one unpaired electron and 81% of the atoms' spin on two Se, it has 7 Se at 3.09 to 3.63 Å, where Ge had 4 Se at 2.36 Å, and lies 2.3 Å off the site, and one Se atom has moved 1.8 Å away from the defect's site, and two Se have formed a bond of 2.34 Å.", "The defect's own relaxation in DD-RSH-CAM gained 0.05 eV at +3, 0.04 eV at +2, 0.04 eV at +1, 0.04 eV at 0, 0.04 eV at −1, 0.02 eV at −2 and 0.02 eV at −3.", "At a charge of 0 the defect can capture an electron from the conduction-band bottom, which frees 1.69 eV. Its luminescence isn't settled, since its levels aren't, so these numbers are only for information. The atoms then move, by 8.0 amu^½ Å in mass-weighted distance, and give 0.52 eV to phonons, so the emission peaks at 1.16 eV. Of that relaxation, 0.04 eV is the correction for the cell's size, mostly for the ions' polarisation beyond it. The motion and its forces are only those within the cell. By the forces that set off that motion, the phonons' mean energy is 24 meV, and so the Huang–Rhys factor is 22. That makes the band 0.26 eV wide at half its height in the cold, and 0.40 eV at 300 K. The two states' parabolas cross 0.65 eV up, which is the classical barrier to capture without light. Any error in DD-RSH-CAM's gap passes into these energies.", "At a charge of +3, +1, −1, −2 and −3 at least one starting structure didn't settle, or moved atoms too far out for this cell, and is left out. At a charge of +3 and +2 even the tetrahedra far from the defect turn, though they keep their bonds, so the energy there depends more than usual on the cell's size.", "These further numbers aren't settled. States at a charge of −2 and −3 aren't counted, since a rearrangement reached the far half of the cell before the hybrid's own relaxation. If they are counted, then by DD-RSH-CAM's own states, at +3, +2, +1, 0, −1, −2 and −3, (−1/−3) lies 0.62 eV below the conduction-band bottom, and the uncounted state at a charge of −2 misses being stable by 0.17 eV."]}, "run_times": ["HSE06 single point, with a search for lower states, in our DFT code, 2 runs (48 atoms): 90 to 146 s each on 8 vCPUs (AMD EPYC).", "HSE06 relaxation, with a search for lower states, in our DFT code, 11 runs (48 atoms): 101 to 840 s each on 8 vCPUs (AMD EPYC, Intel Xeon).", "HSE06 band edges of the host in our DFT code (6 atoms): 10 s on 16 vCPUs (AMD EPYC).", "HSE06 relaxation of the host's own cell in our DFT code (6 atoms): 11 s on 8 vCPUs (AMD EPYC).", "HSE06 band edges of the host in our DFT code (6 atoms): 81 s on 8 vCPUs (Intel Xeon).", "DD-RSH-CAM single point, with a search for lower states, in our DFT code, 2 runs (48 atoms): 196 to 332 s each on 8 vCPUs (AMD EPYC, Intel Xeon).", "DD-RSH-CAM relaxation, with a search for lower states, in our DFT code, 11 runs (48 atoms): 168 to 2,230 s each on 8 vCPUs (AMD EPYC, Intel Xeon).", "DD-RSH-CAM band edges of the host in our DFT code (6 atoms): 13 s on 16 vCPUs (AMD EPYC).", "DD-RSH-CAM relaxation of the host's own cell in our DFT code (6 atoms): 17 s on 8 vCPUs (AMD EPYC).", "DD-RSH-CAM band edges of the host in our DFT code (6 atoms): 32 s on 8 vCPUs (Intel Xeon)."]}